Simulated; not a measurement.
{"film": "amorphous In–Ga–Zn oxide (In:Ga:Zn = 5:1:3)", "defect": "an oxygen vacancy", "method": "Plane-wave PAW DFT in VASP 6.6.1, with the potentials In_d, Ga_d_GW, Zn, O and H, at 450 eV, in a periodic amorphous cell of about 72 metal atoms, made self-consistent at the one k-point (¼, ¼, ¼). Each run begins with a rough one in PBEsol, which in a charged cell gives a BRMIX warning, as it starts from neutral atoms. Every run is a single point at a structure that r²SCAN relaxed in our DFT code, in a cell that a learned potential had quenched. A defect's structure is a minimum from a search about one site. It needn't be the lowest there, nor its charge the stable one. The cell has one defect for about 100 O, and a uniform background cancels any charge. Its O are matched to the perfect film's by the least movement, which also names any vacant site, and a distance from the defect is from the nearest of that site and its H. The O K edge is the absorption of X-rays by one O's 1s electron, in the dipole approximation, as the mean of three polarisations. The cell is made self-consistent, without spin, with a whole 1s electron or half of one taken from that O and from the cell, in the meta-GGA r²SCAN or LAK. With that density held, the empty levels are found at four special k-points. A line's energy is its level, plus the cost in total energy of the whole hole in the same functional, plus one constant for each method, which puts crystalline ZnO's highest peak at 537.6 eV, the median of seven published spectra, which span 1.1 eV. Lines are Gaussians, 1 eV wide at half height, and there are no vibrations or excitations of a second electron. Everything is for 528 to 548 eV. The edge is where the cross-section first reaches 0.25 Mb, the mean energy is weighted by it, and a peak is a maximum that stands out by 3% of the highest. An initial-state shift is the depth of r²SCAN's 1s level with no hole, less the mean in the perfect cell. For that, the levels of the half of the atoms that lie furthest from the defect are aligned with the perfect cell's. The O is the hydroxyl's, or at a vacancy the one within 4 Å whose level the vacancy changes most, up or down. It's compared with the O at the same site of the perfect film. A film's spectrum would be the mean over all its O. The initial-state shifts aren't corrected for the charged defect's periodic images or background. In, Ga and Zn count as bonded to O within 2.65, 2.35 and 2.5 Å, and to H within 2.45, 2.2 and 2.25, and H to O within 1.3.", "film's_making": "The film is modelled by 6 cubic, periodic and stoichiometric cells of 168 atoms, with no surface and no hydrogen of their own. A learned potential cooled each from a melt, at 10 K/ps from 1,900 to 700 K, at no pressure. 2 more of this film's cells were dropped for beginning to crystallise. r²SCAN relaxed the cells to zero pressure, though a cube keeps a shear stress of about 1 GPa, and aged them: it put a vacancy (neutral, and +2) or a proton at each O, or a hydride beside each metal atom, relaxed, undid that and relaxed again, and kept any form that was over 0.04 eV lower with no O–O or metal–metal bond. A wider search can still find lower ones. A sputtered or ALD film isn't made so, and its structure may differ.", "known_errors": "At three sites in r²SCAN with a whole hole, a 3×3×3 mesh in place of the four k-points changed the cross-section by 1% on average, and moved the edge and peaks by at most 0.1 eV, though a faint peak can come or go. No larger cell was tried, and no second code has repeated a spectrum.", "lab_check": "Six measured peaks of crystalline β-Ga₂O₃, In₂O₃ and Mg(OH)₂ were compared with our nearest ones. On the scale that we had fixed beforehand, from the highest peaks of ZnO and MgO, r²SCAN's with a whole hole were 1.0 eV off on average, or 30% of the peaks' spacing, which misses our bar of 15%. That matched different peaks of MgO, so after seeing the spectra we set the scale here on ZnO alone. On it the miss is 0.5 eV (15%) with a whole hole in either functional, which is no fresh test. Half a hole does as well on the oxides, but gives no separate first peak in the hydroxide. The heights weren't checked, and we found no measured spectrum of a film like these or of a defect.", "series": "O K edges: oxygen vacancies in amorphous In–Ga–Zn oxide (In:Ga:Zn = 5:1:3)", "cell": {"name": "cell 2, site 151", "atoms_with_no_defect": "In40 Ga8 Zn24 O96", "side_Å": 12.97, "film's_density_g/cm³": 6.31}, "charge": "+2", "metals_about_the_vacant_site_in_the_perfect_film": "GaZn2", "atoms_within_4_Å_of_the_defect_or_described_below,_by_their_numbers_in_this_cell,_xyz_in_Å": "the vacant site: 0.00 0.00 0.00; Zn 67: -1.41 0.15 1.93; Zn 64: 1.24 2.11 -0.67; O 81: -1.94 1.10 -1.43; Ga 43: 0.82 -2.44 -0.72; O 162: 1.42 -2.14 1.01; O 83: -0.86 -2.30 -1.40; In 8: -2.43 -0.89 -1.41; O 101: -0.86 -1.46 2.63; O 122: 1.78 2.46 1.08; O 93: 2.05 -1.74 -1.91; Ga 42: 2.69 -1.01 1.76; O 104: 2.52 1.31 -1.84; O 109: -2.76 1.33 1.57; Zn 51: 0.77 2.08 2.67; Ga 44: 1.98 -0.23 -2.86; O 153: 0.39 0.38 -3.46; O 157: 1.83 0.04 3.00; O 136: 0.07 3.08 -1.73; O 133: -3.37 -1.46 0.57; O 145: -0.79 1.26 3.52; In 29: -0.99 1.94 -3.15; In 36: -2.95 2.53 -0.18; O 73: 3.86 -0.34 0.49; Zn 49: 0.28 -3.10 2.47", "O": "atom 101", "is": "the most changed O within 4 Å", "neighbours_(and_how_many_O_each_metal_has)": "Zn at 1.84 Å (3 O), Zn at 2.01 Å (5 O), In at 2.18 Å (6 O), In at 2.22 Å (6 O)", "from_the_defect_Å": 3.13, "in_the_perfect_film": "Zn at 1.96 Å (4 O), Zn at 2.02 Å (5 O), In at 2.13 Å (6 O), In at 2.16 Å (6 O)", "moved_from_there_Å": 0.06, "initial-state_shift_in_r²SCAN_eV": 0.21, "of_which_the_change_from_the_perfect_film_eV": 0.37, "absorption_in_the_perfect_film": {"cross-section_in_Mb_at_every_0.5_eV_from_528_eV": {"r²SCAN, whole hole": "0.00 0.00 0.00 0.00 0.00 0.01 0.05 0.14 0.27 0.39 0.55 0.72 0.81 0.83 0.85 0.86 0.81 0.81 0.93 0.99 0.94 0.80 0.69 0.63 0.63 0.63 0.60 0.54 0.47 0.41 0.36 0.30 0.24 0.23 0.24 0.26 0.28 0.29 0.29 0.31 0.33", "r²SCAN, half a hole": "0.00 0.00 0.00 0.00 0.02 0.05 0.11 0.20 0.28 0.38 0.54 0.68 0.74 0.80 0.84 0.86 0.83 0.88 1.03 1.19 1.16 1.00 0.86 0.85 0.86 0.82 0.78 0.73 0.66 0.58 0.47 0.36 0.31 0.31 0.31 0.32 0.32 0.31 0.34 0.36 0.34", "LAK, whole hole": "0.00 0.00 0.00 0.00 0.00 0.02 0.06 0.15 0.27 0.39 0.54 0.70 0.80 0.84 0.86 0.86 0.79 0.79 0.90 0.96 0.89 0.75 0.64 0.60 0.60 0.60 0.57 0.52 0.46 0.40 0.36 0.29 0.24 0.23 0.25 0.26 0.27 0.28 0.28 0.31 0.32"}, "peaks_in_eV_(and_Mb)": {"r²SCAN, whole hole": "535.4 (0.86), 537.5 (0.99)", "r²SCAN, half a hole": "537.6 (1.21)", "LAK, whole hole": "535.3 (0.86), 537.4 (0.96)"}, "edge_eV": {"r²SCAN, whole hole": 531.94, "r²SCAN, half a hole": 531.8, "LAK, whole hole": 531.91}, "mean_energy_eV": {"r²SCAN, whole hole": 538.44, "r²SCAN, half a hole": 538.74, "LAK, whole hole": 538.41}}, "absorption_with_the_defect": {"cross-section_in_Mb_at_every_0.5_eV_from_528_eV": {"r²SCAN, whole hole": "0.00 0.00 0.00 0.00 0.02 0.09 0.21 0.31 0.38 0.46 0.53 0.62 0.71 0.75 0.74 0.73 0.69 0.70 0.76 0.77 0.80 0.90 0.83 0.66 0.63 0.67 0.62 0.54 0.50 0.46 0.41 0.39 0.34 0.27 0.24 0.26 0.29 0.30 0.32 0.33 0.33", "r²SCAN, half a hole": "0.00 0.00 0.00 0.01 0.04 0.12 0.25 0.35 0.42 0.47 0.54 0.65 0.73 0.76 0.78 0.74 0.69 0.77 0.83 0.82 0.97 1.08 0.95 0.84 0.89 0.85 0.74 0.69 0.66 0.61 0.57 0.51 0.39 0.32 0.32 0.33 0.33 0.35 0.37 0.37 0.37", "LAK, whole hole": "0.00 0.00 0.00 0.01 0.05 0.17 0.26 0.28 0.33 0.42 0.49 0.58 0.68 0.73 0.74 0.73 0.68 0.69 0.76 0.75 0.78 0.86 0.79 0.63 0.61 0.64 0.59 0.51 0.48 0.45 0.41 0.38 0.33 0.26 0.23 0.25 0.28 0.30 0.31 0.33 0.34"}, "peaks_in_eV_(and_Mb)": {"r²SCAN, whole hole": "534.5 (0.75), 538.6 (0.91), 540.5 (0.67)", "r²SCAN, half a hole": "535.0 (0.78), 538.4 (1.08), 540.1 (0.90)", "LAK, whole hole": "535.1 (0.74), 538.5 (0.87), 540.5 (0.64)"}, "edge_eV": {"r²SCAN, whole hole": 531.19, "r²SCAN, half a hole": 530.99, "LAK, whole hole": 530.94}, "mean_energy_eV": {"r²SCAN, whole hole": 538.53, "r²SCAN, half a hole": 538.77, "LAK, whole hole": 538.48}}, "change_from_the_perfect_film_eV": {"edge": {"r²SCAN, whole hole": -0.76, "r²SCAN, half a hole": -0.81, "LAK, whole hole": -0.97}, "mean energy": {"r²SCAN, whole hole": 0.09, "r²SCAN, half a hole": 0.03, "LAK, whole hole": 0.07}}, "run_times": ["r²SCAN ground state, with core levels and field gradients, in VASP, 2 runs (167 to 168 atoms): 593 to 860 s each on 16 vCPUs (AMD EPYC, Intel Xeon).", "r²SCAN single point with a core hole, and its absorption at that density, in VASP, 2 runs (167 to 168 atoms): 2,424 to 2,989 s each on 16 vCPUs (AMD EPYC).", "r²SCAN single point with half a core hole, and its absorption at that density, in VASP, 2 runs (167 to 168 atoms): 2,072 to 2,147 s each on 16 vCPUs (AMD EPYC, Intel Xeon).", "LAK single point with a core hole, and its absorption at that density, in VASP, 2 runs (167 to 168 atoms): 1,878 to 2,039 s each on 16 vCPUs (Intel Xeon).", "LAK ground state, with core levels and field gradients, in VASP, 2 runs (167 to 168 atoms): 737 to 1,091 s each on 16 vCPUs (AMD EPYC)."]}